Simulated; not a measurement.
{"formula": "C15H19NO3", "space_group": "P2_1", "property": "Bader charges", "method": {"name": "r²SCAN+rVV10, with Bader's analysis of the density", "program": "our DFT code", "known_error": "In our tests on over 100 crystals, our DFT code's and VASP's mean charges of an element differed by 0.01 e in the median, and by about 0.3 e at most, in perchlorates, where our DFT code's match a calculation with all the electrons."}, "notes": ["Sites are numbered by element in the order of the structure's list, and are given only where an element's atoms differ by 0.05 e or more.", "A Bader charge is not an oxidation state: in a salt it's usually smaller, and in an alloy it also counts how the atoms share the space.", "Our own script averages the atoms' charges, and gives any maximum of the density on a bond between two like atoms of a non-metal or metalloid to those atoms.", "The remaining notes are on the crystal's structure and ground state.", "In a crystal of molecules, the gap in r²SCAN+rVV10 was typically 35 to 45% narrower than by G₀W₀ in our tests."], "structure": {"cell": {"a": 7.505, "b": 9.201, "c": 9.501, "beta": 106.95}, "sites": [["C", "2a", 0.0242, 0, 0.1319], ["C", "2a", 0.012, 0.3717, 0.653], ["C", "2a", 0.0582, 0.5286, 0.0322], ["C", "2a", 0.1456, 0.2871, 0.5918], ["C", "2a", 0.1683, 0.7854, 0.3726], ["C", "2a", 0.1911, 0.3359, 0.4677], ["C", "2a", 0.2226, 0.1568, 0.6574], ["C", "2a", 0.2546, 0.7458, 0.8722], ["C", "2a", 0.2596, 0.5765, 0.0706], ["C", "2a", 0.2846, 0.4685, 0.841], ["C", "2a", 0.292, 0.6218, 0.7814], ["C", "2a", 0.3143, 0.2577, 0.4116], ["C", "2a", 0.3457, 0.0788, 0.6021], ["C", "2a", 0.3713, 0.4703, 0.0067], ["C", "2a", 0.3931, 0.1296, 0.4798], ["H", "2a", 0.0235, 0.1118, 0.9324], ["H", "2a", 0.022, 0.9739, 0.4096], ["H", "2a", 0.051, 0.1032, 0.1939], ["H", "2a", 0.0492, 0.4305, 0.0945], ["H", "2a", 0.14, 0.68, 0.3181], ["H", "2a", 0.1587, 0.9474, 0.1486], ["H", "2a", 0.1279, 0.4352, 0.4139], ["H", "2a", 0.1871, 0.1153, 0.7525], ["H", "2a", 0.2282, 0.7676, 0.4904], ["H", "2a", 0.199, 0.6348, 0.67], ["H", "2a", 0.2735, 0.8414, 0.3345], ["H", "2a", 0.251, 0.2872, -0.0012], ["H", "2a", 0.3213, 0.5872, 0.1891], ["H", "2a", 0.347, 0.2964, 0.314], ["H", "2a", 0.3658, 0.3957, 0.7931], ["H", "2a", 0.4012, 0.9769, 0.654], ["H", "2a", 0.4333, 0.6434, 0.776], ["H", "2a", 0.4897, 0.068, 0.4375], ["H", "2a", 0.5177, 0.5028, 0.0354], ["O", "2a", 0.2218, 0.8675, 0.8233], ["O", "2a", 0.2683, 0.7232, 0.015], ["O", "2a", 0.3633, 0.3292, 0.0653], ["N", "2a", 0.0966, 0.4048, 0.8113]], "relaxed_in": "r²SCAN+rVV10", "starting_structure": "a measured one from the Crystallography Open Database"}, "values": {"mean_charges_e": {"C": 0.22, "H": 0.07, "O": -1.18, "N": -1.06}, "charges_of_unlike_sites_e": {"C1": 0.32, "C2": 0.36, "C3": 0.01, "C4": -0.04, "C5": -0.01, "C6": -0.05, "C7": -0.05, "C8": 1.63, "C9": 0.43, "C10": 0.34, "C11": -0.03, "C12": -0.06, "C13": -0.04, "C14": 0.53, "C15": -0.05, "H1": 0.02, "H2": 0.01, "H3": 0.0, "H4": 0.05, "H5": 0.0, "H6": 0.05, "H7": 0.05, "H8": 0.07, "H9": 0.02, "H10": 0.05, "H11": 0.02, "H12": 0.58, "H13": 0.05, "H14": 0.07, "H15": 0.05, "H16": 0.06, "H17": 0.08, "H18": 0.03, "H19": 0.06, "O1": -1.24, "O2": -1.14, "O3": -1.15}, "mean_basin_volumes_Å3": {"C": 8.7, "H": 6.3, "O": 16.1, "N": 10.4}}, "ground_state": {"method": "r²SCAN+rVV10", "program": "our DFT code", "energy_above_hull_meV_per_atom": 164, "magnetic_order": "none"}, "notes_on_the_results": {"notes": ["The remaining notes are on the crystal's structure and ground state.", "Its volume ends 5% smaller than in the measured structure from which it began. The calculation leaves out thermal and zero-point expansion."]}, "run_times": {"this_property": ["Our DFT code, r²SCAN+rVV10 single point with Bader charges (76 atoms, 60 k-points): 53 s on 16 vCPUs (Intel Xeon)."]}}